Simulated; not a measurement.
{"film": "Ni", "face": "Ni(111)", "precursor": "Ni(EtCp)2", "co_reactants": ["HCOOH"], "abbreviations": {"EtCpH": "1-ethylcyclopentadiene, C7H10", "EtCp": "ethylcyclopentadienyl, C7H9"}, "about": "A calculated cycle of thermal atomic layer deposition (ALD), in growth on one face of the film itself, so it says nothing of nucleation on another material. Its values are calculated, and use a measurement only where they say so. The precursor and the process may never have been tried, and volatility wasn't calculated. * marks an adsorbed species, (g) a gas and (s) a solid. Formulas show which atoms are joined, and no multiple bonds.", "caveat": "In rev-vdW-DF2's tests of this slab with Cl, CO and an adatom, a finer k-mesh than the energies' moved an energy of adsorption by up to 0.01 eV (0.8%), a wider cell (where the site was the same) by 0.007 eV (0.4%), and more held layers by 0.01 eV (0.6%), where the percentages are of those energies' mean size. r²SCAN+rVV10 makes the clean slab a stronger magnet than rev-vdW-DF2 does (0.81 μB an atom against 0.65), and can stand apart on it: counted from CH₄ and H₂, it puts a C atom 0.48 eV higher, against at most 0.13 on the pure metals without spin.", "series": ["Thermal ALD on Ni(111) with HCOOH, in which the metal's precursor changes", "Thermal ALD on Ni(111) from Ni(EtCp)2, in which the co-reactant changes", "Thermal ALD from Ni(EtCp)2 and HCOOH, in which the film or its face changes"], "conditions": "Ni(EtCp)2 at 10 Pa for 2 s, then HCOOH at 100 Pa for 10 s, each followed by 5 s in vacuum.", "method": {"slab": "The slab was cut from the crystal at rev-vdW-DF2's lattice (a = 3.497 Å), and is 6.1 Å thick, with its lowest 50% of atoms held. It's a magnet in rev-vdW-DF2, with up to 0.7 μB on an atom, and the learned potentials that proposed its structures take no spin.", "dft": "Plane-wave PAW DFT in our DFT code. Each adsorbed fragment and each step was calculated alone on a slab about 11 to 14 Å wide. Learned potentials proposed poses and paths, and rev-vdW-DF2 gave the structures and the adsorbates' harmonic vibrations. r²SCAN+rVV10, optB88-vdW and RPBE are single points on those. optB88-vdW is close kin to rev-vdW-DF2, so their agreement shows little. RPBE has no dispersion, and can leave a molecule unbound on those structures, which acts as a false barrier to its landing, so its kinetics means little for bulky precursors.", "network": "The steps were listed by rule: the loss of each ligand, the scissions of small fragments, chosen transfers of H and of ligands, and the ways to volatile products. A step outside that list may be faster. A metal complex or silane that any of our cycles doses is taken only in the pose in which it lands, even where a step makes it on the face. Some have a form that is lower by 0.2 to about 2 eV, so such a step can be far too slow. A larger ligand breaks down only by the one or two routes that a rough search with the learned potential PET-MAD found easiest, and takes H in one order. That choice matters: for one Ru precursor, adding other cycles' carbon fragments cut the growth 7 to 600 times, and the precursor's own deposition thousands of times.", "rates": "Harmonic transition-state theory, on the adsorbates' own modes less a saddle's lowest, with those under 50 cm⁻¹ raised to that, and ideal gases with their full entropy. There's no tunnelling, and equivalent paths count once. Diffusion and a molecule's landing in its adsorbed state are assumed to have no barrier. An atom joins or leaves a solid, with no barrier, as a bare adatom. On a flat face a lone one usually lies well above the solid, so the last ligand may leave more easily at a real step or island. A metal atom can also do so with one of the face's O, as at a kink, and in a further run with one halogen. Either can give etching, which may or may not be real. Where DFT's layers of a compound film's own elements, or of Al or Zn, gather into islands, atoms also pass straight between those and the solids, which can speed etching as well as growth, though a step's values are a lone adatom's. Other atoms first have to leave theirs.", "simulation": "Our own mean-field rate equations, with 15 sites a nm² and nothing fitted to measurements, ran from the clean face for up to 100 cycles. Residues can go on building up for thousands, so even a growth that isn't marked as still changing may later fall, or stop. By-products never return, one with a metal, Si or B but no C or H leaves no faster than its vapour pressure in that functional allows (where it isn't also a reactant, and the calculated solids and 100 Pa of O2 can make it up; RPBE's is often many powers of ten above the others', and can give false etching), and the face keeps its structure. In a cycle, residues stay on top and block the face, and a solid that their chemical potentials favour is only noted. The precursor was also run by itself, on the steps that all its cycles on this face share, and once more with its metal's carbides, nitrides, oxides and phosphides free to grow and one atomic layer of the film within reach. Any carbon of its own can also become graphite, with no barrier, in a third such run, and in no other. In those three its own O, and its N except on a nitride, are crowded as its other fragments are. No other solid has a surface of its own, so the model can miss the growth of an oxide that ends a real window. The cycles ended sooner only where they repeated exactly, or were very slow to integrate. Any others are marked as still changing if their deposit varied by over 5% plus 0.005 atoms a nm² in the last 30, unless they swing. A swing's mean can depend on the time steps. Bare foreign adatoms that are under 1e-20 a site name no solid, unless the face also holds islands of them, or bare carbon chains.", "crowding": "A fragment's binding weakens as in DFT's layers of it, or of one with the same two or more atoms other than H, and steeply beyond the densest, which a small cell can make too sharp for a large ligand. Any other, and NH3, is raised by the layer's spreading pressure times its van der Waals footprint, and if it's volatile by at most its binding. Any attraction in DFT's layers is left out, unless single atoms gather into islands. A gas with a calculated vapour pressure counts as volatile above 1e-4 Pa, a sharp switch that can itself start or stop the growth. Only this cycle's own layers lend their curves, so another cycle on this face may crowd the same fragment differently. A molecule that may lie on top of the layer takes almost no room, so one that evaporates slowly can pile up past a layer. A metal complex's saddle is raised as its reactants are, and any other by the mean of its two sides. There are no hydrogen bonds between unlike species, so NH3 and H2O are hindered too much. In 5678 of our rev-vdW-DF2 calculations of a fragment or a saddle in a layer of another, made after this rule was chosen, the mean rise was 0.52 eV, and 0.80 eV by this rule, whose mean error was 0.50 eV (77% of the rises' mean size). 40% of those layers were of O, CO, Cl or F, and 75% on pure metals. A full layer can jam, since a step's products need their whole size in it, which can give a false lack of growth. Growth can be very sensitive to those sizes: making one residue 7% smaller cut one cycle's a hundredfold, and giving fragments that differ only in H their own sizes, in place of one, moved some onsets by over 200 K, in several functionals alike. The model also assumes that H crowds only H, that bare metal atoms crowd only each other, that a co-reactant's own O, N, halogen, Si, B, Al or Zn species crowd only each other (but for O beside a halide or oxide precursor), and that all the rest crowd each other. In DFT's layers those groups do crowd each other. The assumption stands in for a real layer's defects and for reactions on top of it, so the groups' amounts can add up to more than a real face holds. One further run has a single group. Where a layer was calculated in two cells, and its lone fragment binds more strongly in the wider one than in the narrower, that gain is left out, as is any smaller repulsion."}, "checks_against_measurements": ["This model missed our pass mark against published processes (70% of each outcome right, and temperatures within 50 K, better than guessing their median and 75% in order). So did an earlier version, whose cases guided its changes. It ran at its own doses, on flat faces, and is fitted to no case, but wasn't built blind to any. Growth counted, self-limited or not, at any temperature that the paper tried, unless one foreign solid stayed favoured. The figures are rev-vdW-DF2's. Its new cases are too few for a pass. Of 6 processes that grew the metal, it grew it in 3, but all of those are just old cases with one more dose. In 6 that grew an oxide or a nitride, it grew no metal, but nothing else either. For 7 precursors, its temperatures of decomposition were a mean 219 K from the published ones (42% of the absolute temperature; +162 K with its sign), or 120 K (23%; +40 K) if their carbon can become graphite, against 85 K for guessing their median. Many of the published ones are only upper bounds, and one is disputed. On the old cases, which are no test of the changes, it grew the metal in 19 of the 24 that did (RPBE in 4, and rev-vdW-DF2 in 2 if every adsorbate crowds every other), and wrongly in 3 of the 11 that didn't. It was off by 78 K (16%; +58 K) in 18 lowest reported temperatures of growth, against 47 K for guessing, and by 267 K (50%; +255 K) in 8 of decomposition, or 126 K (24%; +37 K) with graphite, against 86 K. Temperatures outside 50 to 650 °C count as those ends, and without graphite 9 of the 15 precursors didn't decompose below 650 °C. Most of the processes that grew the metal burn the ligands of Ru, Rh or Ir, and none confirms the model's growth from a chloride, or of a silicide or an aluminide.", "The model also missed our pass mark on published processes for Co, Cu, Ni, Pt, W and four nitrides, with no silicide or aluminide among them. They were listed beforehand, but the model was then changed after runs on closely related cycles, and a few weren't calculated. In rev-vdW-DF2 it grew the metal in 13 of 15 that did (7 if every adsorbate crowds every other, and 4 in RPBE), though two of those were only a Cu precursor's own decomposition. The count stayed at 13 until more of nitrogen's steps were added, which made it 14, but that came after these results had been seen, so the gain is no test. It grew the metal in just 2 of 12 more that had been set aside as poorer tests. It grew a conducting nitride in 2 of 10 that did, and only from 450 °C. Of 28 that gave an oxide, another nitride or nothing, it wrongly grew the conductor in 11 (4 with that crowding), and nothing in 14. With O₂ or O₃ as the only co-reactant, all 12 processes of Co, Cu, Ni and W really gave oxides, but it gave the metal in 7. It was off by a mean 122 K (23% of the absolute temperature; +89 K with its sign) in 11 lowest reported temperatures of growth, most of all on the nitrides, against 79 K for guessing their median. In 11 temperatures of decomposition, many only bounds and none on Cu or Ni, it was off by 264 K (51%; +264 K), or 135 K (26%; +84 K) with graphite, against 66 K. Those figures count as 650 °C the 2 that didn't grow below that, and the 7 that didn't decompose (1 with graphite).", "Against the tabulated enthalpies of 26 whole reactions of 12 precursors (halides, carbonyls and RuO₄), for each molecule of precursor, the mean absolute error was 1.57 eV (47% of the mean size) in rev-vdW-DF2, 1.59 (47%) in r²SCAN+rVV10, 1.94 (57%) in optB88-vdW and 1.76 (52%) in RPBE. Every one was too far uphill in every method, so the methods' spread doesn't show this error. VASP repeated three of them in all but RPBE, and was a further 0.05 to 0.36 eV uphill (2% to 13% of the error). In rev-vdW-DF2, 93 differences between them of over 0.3 eV (5.1 on average) were 15% off, and 95% had the right sign. So rev-vdW-DF2 missed our pass mark (0.5 eV and 15%). For 3 that burn two precursors' ligands, the mean absolute error was 5.53 eV (8.9% of the mean size) in rev-vdW-DF2, 4.46 (7.1%) in r²SCAN+rVV10, 5.67 (9.1%) in optB88-vdW and 4.88 (7.8%) in RPBE. So rev-vdW-DF2 missed our pass mark (the same).", "Against 15 barriers of small molecules on Ru, Rh, Ir and NiAl, derived from measurements (three are those of functionals that match molecular beams, one of them RPBE), the mean absolute error was 0.41 eV (46% of the mean size) in rev-vdW-DF2, 0.50 (55%) in r²SCAN+rVV10, 0.35 (39%) in optB88-vdW and 0.16 (18%) in RPBE. On average rev-vdW-DF2 put the 7 from the gas 0.56 eV (77%) too low, the 5 splittings on the surface 0.29 eV (31%) too low and the 3 recombinations 0.28 eV (22%) too high. In rev-vdW-DF2, 29 differences between them of over 0.2 eV (0.87 on average) were 58% off, and 86% had the right sign. So rev-vdW-DF2 missed our pass mark (0.2 eV and 25%, with differences under 50% off and 85% right in sign). RPBE met it. Trends between faces are barely tested. No measured case had a halogen, a precursor or a large ligand, or was on Mo or a silicide.", "Against 9 binding energies of H, O and small molecules on Ru, Rh and Ir, derived from measurements, the mean absolute error was 0.33 eV (29% of the mean size) in rev-vdW-DF2, 0.49 (43%) in r²SCAN+rVV10, 0.33 (29%) in optB88-vdW and 0.29 (25%) in RPBE. In rev-vdW-DF2, all of them were too strong. RPBE's error is mostly that of NH₃ and two alkanes, which it binds too weakly or not at all. In rev-vdW-DF2, 7 differences between them of over 0.2 eV (0.61 on average) were 25% off, and 100% had the right sign. So rev-vdW-DF2 missed our pass mark (0.2 eV and 25%, with differences under 50% off and 85% right in sign). Trends between faces are barely tested. No measured case had a halogen, a precursor or a large ligand, or was on Mo or a compound."], "this_network": {"fragments": 64, "steps": {"with a saddle": 93, "with an estimated top": 3}, "layers": 12}, "how_steps_are_given": "Each functional's list is the reaction energy and the barrier (electronic, in eV), and log10 of the rate constant per second at 200, 300 and 400 °C. All are for the bare face, and count from reactants that lie apart, so crowding changes them. A rate is the constant times each reactant's coverage, and a landing's is for one site at its dose's pressure. The bonds and the prefactor are rev-vdW-DF2's, and the prefactor goes with the electronic barrier at 300 °C. The lists of fastest steps rank only scissions, chosen transfers and desorption, and not additions or most other reverse steps, which may be faster.", "cycle": {"simulation": "rev-vdW-DF2's at 400 °C", "outcome": "self-limited growth, with solid C favoured", "its last cycle's balance for each Ni atom, to two figures, without traces but with side reactions, which an endless supply of gas can make huge": "Ni(EtCp)2(g) + 1e+06 HCOOH(g) → Ni(s) + 1e+06 CO2(g) + 2600 CO(g) + 1e+06 H2(g) + 2600 H2O(g)", "route": "One closed route along that cycle's net flows, for one unit of Ni. Others run beside it, so its net reaction needn't be the balance.", "net": {"reaction": "Ni(EtCp)2(g) + 14 HCOOH(g) → Ni(s) + 28 CO(g) + 23 H2(g)", "electronic energy, and free energy at 200, 300 and 400 °C with each gas at 1 bar, in eV": {"rev-vdW-DF2": [34.38, 4.67, -0.27, -5.24], "r²SCAN+rVV10": [37.8, 8.1, 3.16, -1.81], "optB88-vdW": [31.95, 2.25, -2.69, -7.66], "RPBE": [29.21, -0.5, -5.44, -10.41]}, "agreement": "The functionals disagree on the sign at 300 °C, where they differ by up to 8.60 eV, or 298% of its mean size.", "by_other_methods": {"about": "Enthalpy at 298 K, partly from measurement. The gases and the solid's free atoms are in each method, in Gaussians, with rev-vdW-DF2's vibrations. The atoms condense by their elements' measured enthalpies of sublimation (CRC Handbook, 2000), and a compound forms from its elements in rev-vdW-DF2. It has no spin–orbit coupling, whose lowering of a heavy atom would put deposition further downhill. No rate or simulation uses it. Against the tabulated enthalpies of 12 reductions of gaseous halides and oxides by H₂, the mean absolute error was 0.46 eV (20% of the mean size) in ωB97M-V, 0.55 (23%) in ωB97M(2) and 0.35 (15%) in CCSD(T). So ωB97M-V missed our pass mark (0.5 eV and 15%). On the 26 reactions by which the slabs' methods were checked, the mean absolute error was 0.72 eV (21% of the mean size) in ωB97M-V, 0.85 (25%) in ωB97M(2) and 0.32 (9.4%) in CCSD(T). On the 3 that burn ligands, the mean absolute error was 1.68 eV (2.7% of the mean size) in ωB97M-V, 1.68 (2.7%) in ωB97M(2) and 0.32 (2.1%) in CCSD(T) (on the 1 that gave a value). No scored case had Rh or Ir. The double hybrid ωB97M(2) can break down on Ni and Co complexes: it gives 4.0 eV for Ni(CO)4 → Ni + 4 CO, over twice CCSD(T)'s 1.9. No scored case had Co.", "enthalpy_at_25_°C_eV": {"ωB97M-V": 21.99, "ωB97M(2)": 21.87}}}, "doses": [{"dose": "Ni(EtCp)2", "sum": "Ni(EtCp)2(g) → Ni(s) + 14/5 CCHCHCHC* + 24/5 H2(g)", "steps": [{"step": "Ni(EtCp)2(g) → Ni(EtCp)2*", "rev-vdW-DF2": [-2.01, 0.0, 3.7, 3.7, 3.6], "r²SCAN+rVV10": [-1.93, 0.0, 3.7, 3.7, 3.6], "optB88-vdW": [-2.01, 0.0, 3.7, 3.7, 3.6], "RPBE": [0.13, 0.13, -4.0, -3.6, -3.4]}, {"step": "Ni(EtCp)2* → Ni(cyclo[C(CHCH3)CHCHCHCH])(EtCp)* + H*", "rev-vdW-DF2": [-1.76, 0.45, 9.6, 10.2, 10.7], "r²SCAN+rVV10": [-1.85, 0.47, 9.5, 10.1, 10.6], "optB88-vdW": [-1.5, 0.59, 8.2, 9.1, 9.7], "RPBE": [-0.08, 0.79, 6.1, 7.3, 8.2], "bonds_at_the_saddle": "C–H 1.46 Å", "log10_prefactor": 14.2}, {"step": "Ni(cyclo[C(CHCH3)CHCHCHCH])(EtCp)* → Ni(EtCp)* + cyclo[C(CHCH3)CHCHCHCH]*", "rev-vdW-DF2": [-0.31, 8.8, 9.6, 10.2], "r²SCAN+rVV10": [-0.16, 0.47, 7.8, 8.8, 9.5], "optB88-vdW": [-0.51, 0.21, 10.7, 11.1, 11.5], "RPBE": [-1.31, 0.09, 11.9, 12.1, 12.3], "bonds_at_the_saddle": "Ni–C 2.59 Å", "log10_prefactor": 13.0}, {"step": "Ni(EtCp)* → Ni* + (EtCp)*", "note": "Its top is the highest of several saddles.", "rev-vdW-DF2": [0.25, 0.63, 6.3, 7.3, 8.1], "r²SCAN+rVV10": [0.35, 0.67, 5.9, 6.9, 7.7], "optB88-vdW": [0.36, 0.71, 5.4, 6.6, 7.4], "RPBE": [0.85, 1.39, -1.8, 0.6, 2.4], "bonds_at_the_saddle": "Ni–C 2.78 Å", "log10_prefactor": 12.9}, {"step": "(EtCp)* → cyclo[C(CHCH3)CHCHCHCH]* + H*", "rev-vdW-DF2": [-0.3, 0.35, 10.4, 10.8, 11.1], "r²SCAN+rVV10": [-0.27, 0.36, 10.3, 10.7, 11.0], "optB88-vdW": [-0.25, 0.43, 9.5, 10.1, 10.5], "RPBE": [0.04, 0.65, 7.2, 8.2, 8.8], "bonds_at_the_saddle": "C–H 1.45 Å", "log10_prefactor": 13.9}, {"step": "cyclo[C(CHCH3)CHCHCHCH]* → cyclo[C(CHCH2)CHCHCHCH]* + H*", "times": "2", "rev-vdW-DF2": [-0.19, 0.54, 8.6, 9.3, 9.9], "r²SCAN+rVV10": [0.45, 9.5, 10.1, 10.6], "optB88-vdW": [-0.06, 0.68, 7.0, 8.1, 8.8], "RPBE": [0.11, 0.76, 6.2, 7.4, 8.2], "bonds_at_the_saddle": "C–H 1.42 Å", "log10_prefactor": 14.1}, {"step": "cyclo[C(CHCH2)CHCHCHCH]* → cyclo[C(CHCH)CHCHCHCH]* + H*", "times": "2", "rev-vdW-DF2": [-0.01, 0.61, 7.6, 8.6, 9.3], "r²SCAN+rVV10": [-0.03, 0.65, 7.2, 8.2, 8.9], "optB88-vdW": [0.05, 0.68, 6.9, 8.0, 8.7], "RPBE": [0.09, 0.71, 6.6, 7.7, 8.5], "bonds_at_the_saddle": "C–H 1.73 Å", "log10_prefactor": 14.0}, {"step": "cyclo[C(CHCH)CHCHCHCH]* → cyclo[C(CHC)CHCHCHCH]* + H*", "times": "2", "rev-vdW-DF2": [-0.04, 0.58, 8.1, 9.0, 9.6], "r²SCAN+rVV10": [0.05, 0.62, 7.6, 8.6, 9.3], "optB88-vdW": [-0.01, 0.61, 7.7, 8.7, 9.4], "RPBE": [0.02, 0.64, 7.4, 8.4, 9.2], "bonds_at_the_saddle": "C–H 1.77 Å", "log10_prefactor": 14.1}, {"step": "cyclo[C(CHC)CHCHCHCH]* → CHCHCHCHCCHC*", "times": "2", "rev-vdW-DF2": [0.61, 0.86, 4.5, 6.0, 7.1], "r²SCAN+rVV10": [0.55, 0.95, 3.5, 5.2, 6.4], "optB88-vdW": [0.67, 0.94, 3.7, 5.4, 6.5], "RPBE": [0.71, 0.96, 3.5, 5.2, 6.4], "bonds_at_the_saddle": "C–C 2.02 Å", "log10_prefactor": 13.6}, {"step": "CHCHCHCHCCHC* → CCHCHCHCCHC* + H*", "times": "2", "rev-vdW-DF2": [-0.1, 0.5, 8.9, 9.7, 10.3], "r²SCAN+rVV10": [-0.09, 0.49, 8.9, 9.7, 10.3], "optB88-vdW": [-0.1, 0.52, 8.6, 9.5, 10.1], "RPBE": [-0.09, 0.53, 8.5, 9.4, 10.0], "bonds_at_the_saddle": "C–H 1.70 Å", "log10_prefactor": 14.1}, {"step": "CCHCHCHCCHC* → CCHCHCHC* + CHC*", "times": "2", "rev-vdW-DF2": [-0.25, 0.89, 4.8, 6.4, 7.5], "r²SCAN+rVV10": [-0.1, 1.02, 3.4, 5.2, 6.5], "optB88-vdW": [-0.3, 0.86, 5.1, 6.7, 7.7], "RPBE": [-0.55, 0.64, 7.4, 8.5, 9.3], "bonds_at_the_saddle": "C–C 1.98 Å", "log10_prefactor": 14.2}, {"step": "CHC* → CH* + C*", "times": "2/5", "rev-vdW-DF2": [0.44, 1.3, -0.6, 1.7, 3.4], "r²SCAN+rVV10": [0.66, 1.51, -2.8, -0.1, 1.8], "optB88-vdW": [0.42, 1.31, -0.7, 1.6, 3.3], "RPBE": [0.5, 1.35, -1.1, 1.3, 3.1], "bonds_at_the_saddle": "C–C 1.96 Å", "log10_prefactor": 13.2}, {"step": "CH* → C* + H*", "times": "2/5", "rev-vdW-DF2": [0.43, 1.3, 0.7, 3.0, 4.5], "r²SCAN+rVV10": [0.42, 1.27, 1.0, 3.2, 4.7], "optB88-vdW": [0.48, 1.36, 0.1, 2.5, 4.1], "RPBE": [0.58, 1.43, -0.7, 1.8, 3.5], "bonds_at_the_saddle": "C–H 1.73 Å", "log10_prefactor": 14.4}, {"step": "CHC* + C* → CCHC*", "times": "4/5", "rev-vdW-DF2": [-0.23, 1.04, 2.1, 4.0, 5.4], "r²SCAN+rVV10": [-0.21, 0.98, 2.7, 4.5, 5.8], "optB88-vdW": [-0.25, 1.03, 2.1, 4.1, 5.4], "RPBE": [-0.34, 0.99, 2.5, 4.4, 5.7], "bonds_at_the_saddle": "C–C 2.03 Å", "log10_prefactor": 13.1}, {"step": "CCHC* + CHC* → CCHCCHC*", "times": "4/5", "rev-vdW-DF2": [-0.48, 0.99, 2.5, 4.4, 5.7], "r²SCAN+rVV10": [-0.52, 1.02, 2.3, 4.2, 5.5], "optB88-vdW": [-0.52, 0.96, 2.9, 4.7, 6.0], "RPBE": [-0.51, 1.02, 2.2, 4.1, 5.5], "bonds_at_the_saddle": "C–C 2.15 Å", "log10_prefactor": 13.1}, {"step": "CCHCCHC* + H* → CCHCHCHC*", "times": "4/5", "rev-vdW-DF2": [-0.67, 0.56, 7.3, 8.4, 9.1], "r²SCAN+rVV10": [-0.57, 0.55, 7.4, 8.4, 9.2], "optB88-vdW": [-0.84, 0.58, 7.1, 8.2, 8.9], "RPBE": [-1.11, 0.56, 7.3, 8.3, 9.1], "bonds_at_the_saddle": "C–H 1.69 Å", "log10_prefactor": 13.3}, {"step": "2 H* → H2*, with no saddle by assumption", "times": "24/5", "note": "Many starts of H2* fell apart as they relaxed on the learned potential PET-MAD, so the simulation lets it split and rejoin with no saddle, beside any path that has one. DFT didn't test that.", "reaction_energy_eV": {"rev-vdW-DF2": 0.82, "r²SCAN+rVV10": 0.85, "optB88-vdW": 0.79, "RPBE": 0.76}}, {"step": "H2* → H2(g)", "times": "24/5", "rev-vdW-DF2": [0.26, 0.26, 11.8, 12.2, 12.4], "r²SCAN+rVV10": [0.35, 0.35, 10.9, 11.4, 11.7], "optB88-vdW": [0.2, 0.2, 12.5, 12.7, 12.9], "RPBE": [0.0, 0.0, 13.0, 13.1, 13.1], "log10_prefactor": 14.4}, {"step": "Ni* → Ni(s)", "reaction_energy_eV": {"rev-vdW-DF2": -1.17, "r²SCAN+rVV10": -1.26, "optB88-vdW": -1.11, "RPBE": -1.05}}]}, {"dose": "HCOOH", "sum": "14/5 CCHCHCHC* + 14 HCOOH(g) → 28 CO(g) + 91/5 H2(g)", "steps": [{"step": "CCHCHCHC* → CCHCCHC* + H*", "times": "14/5", "rev-vdW-DF2": [0.67, 1.23, 1.3, 3.4, 4.8], "r²SCAN+rVV10": [0.57, 1.12, 2.5, 4.3, 5.6], "optB88-vdW": [0.84, 1.42, -0.7, 1.6, 3.3], "RPBE": [1.11, 1.68, -3.4, -0.6, 1.4], "bonds_at_the_saddle": "C–H 1.69 Å", "log10_prefactor": 14.2}, {"step": "CCHCCHC* → CCHC* + CHC*", "times": "14/5", "rev-vdW-DF2": [0.48, 1.47, -1.6, 1.1, 3.0], "r²SCAN+rVV10": [0.52, 1.54, -2.3, 0.5, 2.5], "optB88-vdW": [0.52, 1.48, -1.6, 1.1, 2.9], "RPBE": [0.51, 1.53, -2.2, 0.6, 2.6], "bonds_at_the_saddle": "C–C 2.15 Å", "log10_prefactor": 14.0}, {"step": "HCOOH(g) → HCOOH*", "times": "14", "rev-vdW-DF2": [-0.67, 0.0, 5.1, 5.0, 5.0], "r²SCAN+rVV10": [-0.84, 0.0, 5.1, 5.0, 5.0], "optB88-vdW": [-0.71, 0.0, 5.1, 5.0, 5.0], "RPBE": [-0.05, 0.0, 1.9, 1.9, 2.0]}, {"step": "HCOOH* → COOH* + H*", "times": "14", "rev-vdW-DF2": [-0.4, 0.52, 8.0, 8.8, 9.3], "r²SCAN+rVV10": [-0.5, 0.44, 8.8, 9.4, 9.9], "optB88-vdW": [-0.33, 0.59, 7.2, 8.1, 8.8], "RPBE": [-0.18, 0.72, 5.8, 7.0, 7.8], "bonds_at_the_saddle": "C–H 1.33 Å", "log10_prefactor": 13.3}, {"step": "CCHC* → CHC* + C*", "times": "14/5", "rev-vdW-DF2": [0.23, 1.26, 0.3, 2.6, 4.2], "r²SCAN+rVV10": [0.21, 1.19, 1.1, 3.3, 4.8], "optB88-vdW": [0.25, 1.28, 0.1, 2.5, 4.1], "RPBE": [0.34, 1.33, -0.3, 2.1, 3.8], "bonds_at_the_saddle": "C–C 2.03 Å", "log10_prefactor": 13.8}, {"step": "COOH* → CO* + OH*", "times": "14", "rev-vdW-DF2": [-1.06, 0.46, 9.2, 10.0, 10.5], "r²SCAN+rVV10": [-1.19, 0.44, 9.4, 10.2, 10.7], "optB88-vdW": [-1.07, 0.4, 9.8, 10.4, 10.9], "RPBE": [-0.88, 0.42, 9.5, 10.3, 10.8], "bonds_at_the_saddle": "C–O 1.76 Å", "log10_prefactor": 14.0}, {"step": "OH* → H* + O*", "times": "14", "rev-vdW-DF2": [-0.22, 1.03, 4.0, 5.6, 6.8], "r²SCAN+rVV10": [-0.03, 1.27, 1.5, 3.6, 5.0], "optB88-vdW": [-0.19, 1.09, 3.4, 5.1, 6.3], "RPBE": [-0.18, 1.05, 3.9, 5.5, 6.7], "bonds_at_the_saddle": "O–H 1.32 Å", "log10_prefactor": 14.7}, {"step": "CHC* + H* → C2H2*", "times": "28/5", "rev-vdW-DF2": [-0.31, 0.82, 5.1, 6.6, 7.7], "r²SCAN+rVV10": [-0.29, 0.84, 4.9, 6.5, 7.6], "optB88-vdW": [-0.34, 0.83, 4.9, 6.5, 7.6], "RPBE": [-0.39, 0.85, 4.8, 6.3, 7.5], "bonds_at_the_saddle": "C–H 1.77 Å", "log10_prefactor": 13.8}, {"step": "C2H2* → 2 CH*", "times": "28/5", "rev-vdW-DF2": [0.32, 1.07, 2.0, 4.0, 5.3], "r²SCAN+rVV10": [0.52, 1.18, 0.8, 2.9, 4.4], "optB88-vdW": [0.28, 1.07, 2.0, 4.0, 5.3], "RPBE": [0.31, 1.09, 1.8, 3.8, 5.2], "bonds_at_the_saddle": "C–C 1.90 Å", "log10_prefactor": 13.3}, {"step": "CO* → CO(g)", "times": "28", "rev-vdW-DF2": [2.01, 2.01, -4.7, -1.1, 1.4], "r²SCAN+rVV10": [2.03, 2.03, -4.9, -1.3, 1.2], "optB88-vdW": [1.93, 1.93, -3.9, -0.4, 2.0], "RPBE": [1.48, 1.48, 1.0, 3.6, 5.4], "log10_prefactor": 16.5}, {"step": "CH* + O* → HCO*", "times": "14", "rev-vdW-DF2": [0.52, 1.46, -2.2, 0.5, 2.4], "r²SCAN+rVV10": [0.6, 1.5, -2.7, 0.2, 2.1], "optB88-vdW": [0.49, 1.47, -2.3, 0.4, 2.4], "RPBE": [1.47, -2.3, 0.5, 2.4], "bonds_at_the_saddle": "C–O 1.78 Å", "log10_prefactor": 13.4}, {"step": "HCO* → CO* + H*", "times": "14", "rev-vdW-DF2": [-1.26, 0.21, 11.3, 11.7, 11.9], "r²SCAN+rVV10": [-1.22, 0.16, 11.8, 12.1, 12.2], "optB88-vdW": [-1.21, 0.25, 10.9, 11.3, 11.6], "RPBE": [-1.31, 0.22, 11.2, 11.6, 11.8], "bonds_at_the_saddle": "C–H 1.17 Å", "log10_prefactor": 13.5}, {"step": "C* + H* → CH*", "times": "14/5", "rev-vdW-DF2": [-0.43, 0.87, 4.6, 6.2, 7.3], "r²SCAN+rVV10": [-0.42, 0.85, 4.8, 6.3, 7.5], "optB88-vdW": [-0.48, 0.88, 4.5, 6.1, 7.3], "RPBE": [-0.58, 0.85, 4.7, 6.3, 7.4], "bonds_at_the_saddle": "C–H 1.73 Å", "log10_prefactor": 13.8}, {"step": "2 H* → H2*", "times": "91/5", "rev-vdW-DF2": [0.82, 0.89, 5.2, 6.9, 8.1], "r²SCAN+rVV10": [0.85, 0.92, 4.8, 6.6, 7.9], "optB88-vdW": [0.79, 0.89, 5.3, 7.0, 8.2], "RPBE": [0.76, 0.85, 5.8, 7.4, 8.5], "bonds_at_the_saddle": "H–H 1.13 Å", "log10_prefactor": 14.8}, {"step": "H2* → H2(g)", "times": "91/5", "values": "as above"}]}]}, "competing_reactions": {"fastest_steps_of_each_reactant_and_ligand": {"Ni(EtCp)2*": [{"step": "Ni(EtCp)2* → Ni(cyclo[C(CHCH3)CHCHCHCH])(EtCp)* + H*", "values": "as above"}, {"step": "Ni(EtCp)2* + H* → Ni(EtCp)* + EtCpH*", "note": "Its top isn't a converged saddle, but is held where a learned potential's was.", "rev-vdW-DF2": [-1.13, 9.0, 9.7, 10.2], "r²SCAN+rVV10": [-1.09, 0.27, 10.2, 10.7, 11.0], "optB88-vdW": [-1.18, 0.39, 8.9, 9.6, 10.1], "RPBE": [-0.79, 0.63, 6.4, 7.5, 8.3], "log10_prefactor": 13.1}, {"step": "Ni(EtCp)2* → Ni(EtCp)* + (EtCp)*", "note": "Its top isn't a converged saddle, but is held where a learned potential's was.", "rev-vdW-DF2": [-1.78, 0.51, 7.3, 8.1, 8.7], "r²SCAN+rVV10": [-1.74, 0.47, 7.8, 8.5, 9.0], "optB88-vdW": [-1.75, 0.6, 6.3, 7.3, 8.0], "RPBE": [-1.42, 1.02, 1.9, 3.7, 4.9], "log10_prefactor": 12.6}, {"step": "Ni(EtCp)2* → Ni(EtCp)2(g)", "rev-vdW-DF2": [2.01, 2.01, -2.1, 1.6, 4.1], "r²SCAN+rVV10": [1.93, 1.93, -1.3, 2.2, 4.7], "optB88-vdW": [2.01, 2.01, -2.2, 1.5, 4.1], "RPBE": [-0.13, 0.0, 13.0, 13.1, 13.1], "log10_prefactor": 19.2}], "HCOOH*": [{"step": "HCOOH* → HCOO* + H*", "rev-vdW-DF2": [-0.71, 0.37, 10.8, 11.2, 11.5], "r²SCAN+rVV10": [-1.0, 10.8, 11.2, 11.5], "optB88-vdW": [-0.73, 10.8, 11.2, 11.5], "RPBE": [-0.52, 0.45, 9.9, 10.5, 10.9], "bonds_at_the_saddle": "O–H 1.48 Å", "log10_prefactor": 14.5}, {"step": "HCOOH* → HCOOH(g)", "rev-vdW-DF2": [0.67, 0.67, 9.7, 10.8, 11.5], "r²SCAN+rVV10": [0.84, 0.84, 7.8, 9.3, 10.2], "optB88-vdW": [0.71, 0.71, 9.2, 10.4, 11.2], "RPBE": [0.05, 0.05, 13.0, 13.1, 13.1], "log10_prefactor": 16.6}, {"step": "HCOOH* → COOH* + H*", "values": "as above"}], "(EtCp)*": [{"step": "(EtCp)* → cyclo[C(CHCH3)CHCHCHCH]* + H*", "values": "as above"}]}, "the_precursor_alone": {"about": "One dose and purge of the precursor on the clean face at 400 °C, in rev-vdW-DF2's simulation.", "gases_given_off_less_taken_up_per_nm2": {"H2(g)": 8.6, "Ni(EtCp)2(g)": -1.8}, "left_on_each_nm2": {"CCHCHCHC*": 4.9, "CCHCCHC*": 0.082}, "one_of_its_routes": "Ni(EtCp)2(g) → Ni(s) + 14/5 CCHCHCHC* + 24/5 H2(g)", "steps": [{"step": "Ni(EtCp)2(g) → Ni(EtCp)2*", "values": "as above"}, {"step": "Ni(EtCp)2* → Ni(cyclo[C(CHCH3)CHCHCHCH])(EtCp)* + H*", "values": "as above"}, {"step": "Ni(cyclo[C(CHCH3)CHCHCHCH])(EtCp)* → Ni(EtCp)* + cyclo[C(CHCH3)CHCHCHCH]*", "values": "as above"}, {"step": "Ni(EtCp)* → Ni* + (EtCp)*", "values": "as above"}, {"step": "(EtCp)* → cyclo[C(CHCH3)CHCHCHCH]* + H*", "values": "as above"}, {"step": "cyclo[C(CHCH3)CHCHCHCH]* → cyclo[C(CHCH2)CHCHCHCH]* + H*", "times": "2", "values": "as above"}, {"step": "cyclo[C(CHCH2)CHCHCHCH]* → cyclo[C(CHCH)CHCHCHCH]* + H*", "times": "2", "values": "as above"}, {"step": "cyclo[C(CHCH)CHCHCHCH]* → cyclo[C(CHC)CHCHCHCH]* + H*", "times": "2", "values": "as above"}, {"step": "cyclo[C(CHC)CHCHCHCH]* → CHCHCHCHCCHC*", "times": "2", "values": "as above"}, {"step": "CHCHCHCHCCHC* → CCHCHCHCCHC* + H*", "times": "2", "values": "as above"}, {"step": "CCHCHCHCCHC* → CCHCHCHC* + CHC*", "times": "2", "values": "as above"}, {"step": "CHC* → CH* + C*", "times": "2/5", "values": "as above"}, {"step": "CH* → C* + H*", "times": "2/5", "values": "as above"}, {"step": "CHC* + C* → CCHC*", "times": "4/5", "values": "as above"}, {"step": "CCHC* + CHC* → CCHCCHC*", "times": "4/5", "values": "as above"}, {"step": "CCHCCHC* + H* → CCHCHCHC*", "times": "4/5", "values": "as above"}, {"step": "2 H* → H2*, with no saddle by assumption", "times": "24/5", "values": "as above"}, {"step": "H2* → H2(g)", "times": "24/5", "values": "as above"}, {"step": "Ni* → Ni(s)", "values": "as above"}]}, "by_thermodynamics": {"about": "Each reactant's most favourable overall reaction by itself or with the film, whatever its rate, among the calculated solids and this network's gases, by rev-vdW-DF2's free energy at 300 °C.", "Ni(EtCp)2": {"reaction": "Ni(EtCp)2(g) → Ni(s) + 19/2 C(s) + 9/2 CH4(g)", "electronic energy, and free energy at 200, 300 and 400 °C with each gas at 1 bar, in eV": {"rev-vdW-DF2": [-5.77, -7.82, -8.19, -8.54], "r²SCAN+rVV10": [-5.61, -7.66, -8.03, -8.39], "optB88-vdW": [-5.9, -7.95, -8.33, -8.68], "RPBE": [-4.84, -6.89, -7.26, -7.62]}, "agreement": "The functionals agree on the sign at 300 °C, where they differ by up to 1.07 eV, or 13% of its mean size."}, "HCOOH": {"reaction": "HCOOH(g) → 3/4 CO2(g) + 1/4 CH4(g) + 1/2 H2O(g)", "electronic energy, and free energy at 200, 300 and 400 °C with each gas at 1 bar, in eV": {"rev-vdW-DF2": [-0.48, -0.78, -0.84, -0.9], "r²SCAN+rVV10": [-0.51, -0.81, -0.87, -0.93], "optB88-vdW": [-0.5, -0.8, -0.86, -0.92], "RPBE": [-0.62, -0.92, -0.98, -1.04]}, "agreement": "The functionals agree on the sign at 300 °C, where they differ by up to 0.14 eV, or 16% of its mean size."}}, "decomposition_in_the_gas": {"method": "Single points in Gaussian bases in our DFT code, on PBE0-D3(BJ) structures, for the single steps that a search with the learned potential OrbMol-v2 found likeliest. Saddles have transition-state theory's rates, and bonds that break without one a ceiling, from rejoining at every collision. The rates are for 10 Pa of the vapour in 100 Pa of N2, and are forward ones alone, so less is lost where the products rejoin. Surfaces, chains and routes of several steps aren't counted, and can be far faster. Against 5 measured rates of silanes' and aluminium alkyls' eliminations at high pressure, the rates were off by a mean factor of 18.1 in ωB97M-V, 19.8 in PBE0-D3(BJ) and 86.0 in r²SCAN-D4. As free-energy barriers, in ωB97M-V, 8 differences between them of over 0.2 eV (0.68 on average) were 29% off, and 100% had the right sign. So ωB97M-V missed our pass mark (tenfold, with differences under 50% off and 85% right in sign). No transition metal's rate was checked, nor the slowing at low pressure. These rates aren't in the simulation.", "Ni(EtCp)2": {"fastest_at_400_°C": "Ni(EtCp)2 → NiH(EtCp) + cyclo[C(CHCH3)CHCHCHCH]", "log10 of a ceiling on the calculated channels' forward rate per second at 200, 300 and 400 °C": {"ωB97M-V": [-12.8, -8.1, -4.6], "PBE0-D3(BJ)": [-11.4, -7.0, -3.7], "r²SCAN-D4": [-8.5, -4.0, -0.8], "ωB97M(2)": [-11.2, -6.0, -2.4]}}, "HCOOH": {"fastest_at_400_°C": "HCOOH → H2O + CO", "log10 of the calculated channels' forward rate per second at 200, 300 and 400 °C": {"ωB97M-V": [-18.4, -13.1, -9.4], "PBE0-D3(BJ)": [-18.0, -12.8, -9.1], "r²SCAN-D4": [-16.7, -11.7, -8.2], "ωB97M(2)": [-18.3, -13.0, -9.3], "CCSD(T)": [-18.4, -13.1, -9.3]}}}}, "simulated_growth": {"about": "Simulated every 25 °C. Growth is the metal's atoms a nm² in the last cycle, and counts from 0.15. It's unlimited, as in chemical vapour deposition, if it's over 30 or if a dose of the precursor by itself still deposits over a quarter as much after 200 to 1,900 s of it, on the shared steps, which lack any traps or routes that this cycle's add. That deposit may then still be changing, by tenfold or more. What one reactant deposits otherwise is named at about that share, and etching is a net loss of the metal. Such rates assume an endless supply of gas. Self-limited growth needn't be saturated, since the cycle may clear the residues that stop a reactant by itself. A window is where growth is self-limited, the metal's share of the deposit is within 9 at.% of the film's, the precursor doesn't go on depositing with its residues, and no foreign solid is named. One is named only if it's favoured at the end of every dose (in unlimited growth, of the precursor's), among the elements and the incomplete set of compounds, nearly all binary, that were calculated. The face also has to hold over one atom a nm² of each of its foreign elements, even if only in whole ligands, so a solid may be favoured within a window too. Of several, the one that gains most for each of its atoms is named, though another may be more stable. All four functionals put every checked deposition from a halide, a carbonyl or RuO4 too far uphill, by about half of its enthalpy's mean size, so a lack of growth, or etching, may be false even where they agree.", "doubt": "With no Hubbard U, rev-vdW-DF2 forms NiO from its elements with a static energy of -1.50 eV, 40% less in size than r²SCAN+rVV10's -2.51, so it may miss an oxide. The precursor's carbon has no sink in the model's main runs, so any that stays shuts the face, and limits the growth by assumption. A lack of deposition by the precursor alone, or a window's upper end, is therefore no sign that it's stable. In the other limit, if its carbon can also become graphite with no barrier, which may be too easy, the precursor alone first goes on depositing at 350 °C in rev-vdW-DF2. Only bare C atoms and chains become graphite, so any other fragments can jam the face, and delay that by over 100 K.", "rev-vdW-DF2": {"outcomes": {"50 to 350 °C": "no growth of Ni, with solid C favoured", "375 to 400 °C": "self-limited growth, with solid C favoured", "425 to 650 °C": "self-limited growth"}, "°C": [100, 150, 200, 250, 300, 350, 400], "Ni in a cycle": [0, 0, 0, 0, 0, 0.031, 1.7], "Ni from the precursor alone, with no sink for its carbon": [0, 0, 0, 0, 0, 0, 0], "Ni from the precursor alone, if its residues can form solids, and its carbon graphite, with no barrier": [0, 0, 0, 0, 0, 2.5, 3.4], "C left in broken ligands by its first dose": [21, 21, 20, 25, 25, 25, 25], "at_350_°C_where_the_cycles_give_no_growth": {"left_on_each_nm2": {"CCHCHCHC*": 4.7, "O*": 4.7, "CCHCCHC*": 0.18}, "most_limiting_step": "H2* → H2(g), in the dose and purge of HCOOH. Its barrier on the bare face is 0.26 eV. Made ten times faster both ways, it raises the growth a few cycles later from 0.031 to 0.1, the most of 39 tried that pile up no residue. Over the last 20 of 200 more cycles the mean growth is 0.1 with that haste, and 0.031 without."}}, "r²SCAN+rVV10": {"outcomes": {"50 to 400 °C": "no growth of Ni, with solid C favoured", "425 to 450 °C": "self-limited growth, with solid C favoured", "475 to 650 °C": "self-limited growth"}, "°C": [100, 150, 200, 250, 300, 350, 400], "Ni in a cycle": [0, 0, 0, 0, 0, 0, 0.094], "Ni from the precursor alone, with no sink for its carbon": [0, 0, 0, 0, 0, 0, 0], "Ni from the precursor alone, if its residues can form solids, and its carbon graphite, with no barrier": [0, 0, 0, 0, 0, 2.5, 4.6], "C left in broken ligands by its first dose": [21, 21, 21, 25, 25, 25, 24], "at_400_°C_where_the_cycles_give_no_growth": {"left_on_each_nm2": {"CCHCHCHC*": 4.0, "O*": 4.0, "CCHCCHC*": 0.46, "C2*": 0.27}, "most_limiting_step": "CO* → CO(g), in the dose and purge of HCOOH. Its barrier on the bare face is 2.03 eV. Made ten times faster both ways, it raises the growth a few cycles later from 0.094 to 0.35, the most of 37 tried that pile up no residue. Over the last 20 of 200 more cycles the mean growth is 0.35 with that haste, and 0.094 without."}}, "optB88-vdW": {"outcomes": {"50 to 375 °C": "no growth of Ni, with solid C favoured", "400 to 425 °C": "self-limited growth, with solid C favoured", "450 to 650 °C": "self-limited growth"}, "°C": [100, 150, 200, 250, 300, 350, 400], "Ni in a cycle": [0, 0, 0, 0, 0, 0.011, 0.46], "Ni from the precursor alone, with no sink for its carbon": [0, 0, 0, 0, 0, 0, 0], "Ni from the precursor alone, if its residues can form solids, and its carbon graphite, with no barrier": [0, 0, 0, 0, 0, 2.5, 2.8], "C left in broken ligands by its first dose": [21, 20, 19, 25, 25, 25, 25], "at_375_°C_where_the_cycles_give_no_growth": {"left_on_each_nm2": {"CCHCHCHC*": 4.5, "O*": 4.0, "C2*": 0.19, "CCHCCHC*": 0.15}, "most_limiting_step": "CCHC* + CHC* → CCHCCHC*, in the dose and purge of Ni(EtCp)2. Its barrier on the bare face is 0.96 eV. Made ten times faster both ways, it raises the growth a few cycles later from 0.09 to 0.3, the most of 38 tried that pile up no residue. Over the last 20 of 200 more cycles the mean growth is 0.3 with that haste, and 0.09 without."}}, "RPBE": {"outcomes": {"50 to 650 °C": "no growth of Ni"}, "°C": [100, 150, 200, 250, 300, 350, 400], "Ni in a cycle": [0, 0, 0, 0, 0, 0, 0], "Ni from the precursor alone, with no sink for its carbon": [0, 0, 0, 0, 0, 0, 0], "Ni from the precursor alone, if its residues can form solids, and its carbon graphite, with no barrier": [0, 0, 0, 0, 0, 0, 0], "C left in broken ligands by its first dose": [0, 0, 0, 0, 0, 0, 0], "at_400_°C_where_the_cycles_give_no_growth": {"left_on_each_nm2": {"O*": 4.1}, "most_limiting_step": "Ni(EtCp)2* → Ni(cyclo[C(CHCH3)CHCHCHCH])(EtCp)* + H*, in the dose and purge of Ni(EtCp)2. Its barrier on the bare face is 0.79 eV. Made ten times faster both ways, it raises the growth a few cycles later from 1.4e-07 to 1.5e-06, the most of 25 tried that pile up no residue. Over the last 20 of 200 more cycles the mean growth is 1.5e-06 with that haste, and 1.4e-07 without."}}, "rev-vdW-DF2, if every adsorbate crowds every other": {"50 to 425 °C": "no growth of Ni, with solid C favoured", "450 °C": "self-limited growth, with solid C favoured", "475 to 650 °C": "self-limited growth"}}, "one_simulated_cycle": {"about": "Cycle 5 of rev-vdW-DF2's simulation at 400 °C, on each nm². Only the largest amounts are given.", "doses": [{"dose": "Ni(EtCp)2", "gases_given_off_less_taken_up": {"H2(g)": 7.9, "Ni(EtCp)2(g)": -1.7, "CO(g)": 0.18, "cyclo[C(CHCH3)CHCHCHCH](g)": 0.0072}, "left_after_its_purge": {"CCHCHCHC*": 4.8, "O*": 0.87, "CCHCCHC*": 0.14}}, {"dose": "HCOOH", "gases_given_off_less_taken_up": {"HCOOH(g)": -1700000, "H2(g)": 1700000, "CO2(g)": 1700000, "CO(g)": 4500, "H2O(g)": 4400}, "left_after_its_purge": {"O*": 1.1, "C2*": 0.55, "C*": 0.097}}]}, "simulated_window_up_to_400_°C": {"rev-vdW-DF2": "none", "r²SCAN+rVV10": "none", "optB88-vdW": "none", "RPBE": "none", "agreement": "No functional has one.", "rev-vdW-DF2, if every adsorbate crowds every other": "none", "self-limited growth, without the window's other conditions": {"rev-vdW-DF2": "375 to 400 °C", "r²SCAN+rVV10": "none", "optB88-vdW": "400 °C", "RPBE": "none"}}}